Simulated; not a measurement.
{"formula": "Fe(C4H4N8)(SCN)2·2H2O", "space_group": "P-1", "property": "refractive index and optical absorption", "method": {"name": "r²SCAN+rVV10 by independent particles, moved to HSE06's gap, without excitons, local fields, phonons or spin–orbit coupling", "program": "dft"}, "notes": ["The onsets share the error of HSE06's gap. In our tests on eight compounds of Cr, Fe, Co or Ni without moments, HSE06's gap was always wider than the measured one, by 0.5 to 2.3 eV, about as much as it lay above plain r²SCAN's.", "Coordinates of k are in the reciprocal axes of the conventional cell."], "caution": "Some of these results are doubtful; see the notes after them.", "structure": {"cell": {"a": 5.861, "b": 6.671, "c": 8.668, "alpha": 84.17, "beta": 82.53, "gamma": 70.99}, "sites": [["Fe", "1a", 0, 0, 0], ["C", "2i", 0.0681, 0.7643, 0.7222], ["C", "2i", 0.2396, 0.3575, 0.2497], ["C", "2i", 0.3174, 0.1649, 0.7449], ["O", "2i", 0.3054, 0.7701, 0.041], ["N", "2i", 0.0369, 0.353, 0.3462], ["N", "2i", 0.0559, 0.5608, 0.5139], ["N", "2i", 0.0624, 0.1729, 0.1467], ["N", "2i", 0.1742, 0.1158, 0.835], ["N", "2i", 0.2575, 0.249, 0.1295], ["H", "2i", 0.2295, 0.7998, 0.6717], ["H", "2i", 0.3614, 0.4392, 0.2735], ["H", "2i", 0.3279, 0.764, 0.1518], ["H", "2i", 0.4574, 0.7881, 0.9863], ["S", "2i", 0.4784, 0.7643, 0.3735]], "relaxed_in": "r²SCAN+rVV10", "starting_structure": "a measured one from the Crystallography Open Database"}, "values": {"refractive_index_at_long_wavelengths": 2.07, "electronic_permittivity": 4.27, "refractive_index_at_589_nm": 1.88, "refractive_index_at_589_nm_by_polarisation": {"at 36° from c": 1.51, "at 27° from b": 2.34, "at 24° from a": 2.25}, "birefringence_at_long_wavelengths": 0.557, "birefringence_at_589_nm": 0.833, "abbe_number": null, "onset_of_direct_absorption_at_1_per_μm_eV": 1.9, "onset_above_band_gap_eV": 0.07, "onset_of_direct_absorption_at_10_per_μm_eV": 1.92, "direct_absorption_at_589_nm_per_μm": 35, "efficiency_of_an_ideal_solar_cell_0.5_μm_thick_by_direct_absorption_percent": 14.0}, "ground_state": {"method": "r²SCAN+rVV10", "program": "dft", "energy_above_hull_meV_per_atom": 336, "magnetic_order": "none"}, "notes_on_the_results": {"notes": ["The shift to HSE06's gap, of 1.17 eV, is probably set by d or f levels. It would then be false for the other transitions, and this spectrum far from the real one.", "Every transition is moved up by 1.17 eV, which makes the least direct gap 1.90 eV, as in HSE06. The band gap in HSE06 is 1.84 eV, and without phonons nothing is absorbed between the two.", "The transition across r²SCAN+rVV10's least direct gap, at a point near k = (0.4, 0.43, 0.15), is weak: its Kane energy 2|p|²/m is 0.05 eV, as a mean over polarisations. No transition at that point up to 3.0 eV higher has a mean Kane energy of 1 eV. But absorption is strong just above that gap, so the transition across the least direct gap doesn't describe the edge.", "The polarisations' onsets lie close together: their spread, from where one reaches 1 per μm to where all do, is 0.04 eV.", "Up to 9 eV, the mean ε₂, smoothed, has 5 peaks, of which the lowest in energy and the most prominent are 6.2 at 2.1 eV, 2.0 at 4.5 eV, 6.1 at 5.2 eV and 6.0 at 7.5 eV.", "Light of 589 nm lies above the direct gap, so the index there is the real part of a complex one, which we haven't tested and which can change fast with the wavelength. The mean index doesn't rise from 656 nm to 486, where it is 3.20 and 1.59, so it has no Abbe number.", "Sunlight (AM1.5G) offers 18.6 mA/cm² above the band gap of 1.84 eV, of which a film 500 nm thick on a mirror, with no reflection at its front, absorbs 10.0 by direct transitions. With only the radiative loss of a perfect absorber with that gap, a film's efficiency would be 14.0%. That is as uncertain as the absorption near the edge.", "The shift exceeds the gap that it corrects, so the strength of the absorption near the edge is uncertain. Local fields would lower the index and the absorption most for light polarised perpendicular to its chains.", "If this gap lies between the filled and the empty d levels of Fe, HSE06 may overstate it, since in pyrite it sets such levels over 1 eV farther apart than GW does (Zhang and Jiang, 2021, Front. Chem. 9, 747972). The onsets would then be too high, and the index too low.", "The remaining notes are on the crystal's structure and ground state.", "Its volume ends 8% smaller than in the measured structure from which it began. The calculation leaves out thermal and zero-point expansion.", "An atom of Fe has a shortest bond of 1.90 Å, against 2.11 in the starting structure. So it may have ended in a lower spin state than the real crystal's, and then the structure, moments and gap aren't the real one's.", "At its size, the gap in r²SCAN+rVV10 is typically 20 to 40% too narrow, by our tests, and can be under half the real one."], "on_the_method": {"known_error": "In our test on pyrite, in which so large a shift was set by d levels, this method put the edge of absorption over 1 eV too high."}}, "run_times": {"this_property": ["HSE06 single point with band energies (29 atoms, 60 k-points, bands at 10 k-points): 41 s on 32 vCPUs (AMD EPYC).", "r²SCAN+rVV10 single point with independent-particle optics, 2 runs (29 atoms, 120 k-points): 26 s (1 k-point for the optics, 41 empty bands) and 5.7 min (80 empty bands) on 16 vCPUs (AMD EPYC).", "Together these used 2.0 vCPU-hours."]}}